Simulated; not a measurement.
{"material": "amorphous Ge₂₈Si₁₀Ga₅Te₂₉.₁S₂₇.₉", "family": "chalcogenide glasses", "design": {"Ge": 28, "As": 0, "Sb": 0, "Si": 10, "Ga": 5, "chalcogens": {"Te": 51, "S": 49}}, "nominal_atomic_percent": {"Ge": 28, "Si": 10, "Ga": 5, "Te": 29.07, "S": 27.93}, "method": "A learned potential (a NEP fitted to r²SCAN-D3) cooled 16 melts of about 400 atoms from 1400 K at 0.5 K/ps in LAMMPS. The melts were cooled under 0.1 GPa, which was then released. The densities and neighbours are the potential's, at 300 K, over the 16 that stayed amorphous. The mean coordination counts an atom's neighbours, which lie within 1.18 times the sum of the covalent radii. The neighbours are counted in the same way. The rest are means over small cells, which the potential quenched faster. r²SCAN-D3 in the DFT code relaxed the atoms without spin, in a cell whose volume the potential had set, and HSE06 was run on the result. A gap lies between a cell's highest filled and lowest empty levels at Γ. The gap without tail states leaves about four orbitals per hundred atoms out of each band. The formation energy is from the elements' crystals, with no correction. The quench is many orders of magnitude faster than any real melt's, and the glass has no hydrogen or pores, so a deposited film may be denser or lighter. This composition may crystallise or unmix when it is really melted. In tests r²SCAN-D3 lowered the potential's resting cells by 20 to 75 meV/atom, so the potential's structures are approximate.", "check_against_measurements": {"summary": "This method's density was compared with 44 bulk chalcogenide glasses. It was 5% low on average and 12% low at worst, and a change between any two was off by 4.4% (root mean square). Between like glasses of one series it did no better than keeping the volume of an atom constant. The error follows the composition, for a reason that is unchecked. Ge–As–Se glasses with at most 25% Ge and at least 60% Se were 6 to 10% too light and GeS₂ 12%, while selenides with 33 to 40% Ge were within 2%, glasses with Ga within about 3%, and tellurides 0 to 5% too light. The number density is the same quantity over the known mean mass, so it has the same errors. No deposited film was compared, and nor was any gap, formation energy or coordination number.", "properties": {"density": {"bar": "met", "least_change_taken_as_resolved": "13%"}, "number density": {"bar": "met", "least_change_taken_as_resolved": "13%"}}}, "density_g_per_cm3": {"mean": 4.033, "standard_error": 0.014}, "atoms_per_nm3": {"mean": 33.417, "standard_error": 0.113}, "mean_coordination": {"mean": 2.931, "standard_error": 0.005}, "formation_energy_ev_per_atom": {"mean": -0.21, "standard_error": 0.003}, "r2scan_gap_ev": {"mean": 0.717, "standard_error": 0.089}, "r2scan_gap_without_tail_states_ev": {"mean": 1.491, "standard_error": 0.027}, "hse06_gap_ev": {"mean": 1.049, "standard_error": 0.097}, "hse06_gap_without_tail_states_ev": {"mean": 1.883, "standard_error": 0.032}, "each_glass_density_g_per_cm3": [4.042, 4.088, 3.937, 4.059, 4.057, 4.0, 4.092, 3.995, 3.952, 4.113, 4.057, 3.969, 4.004, 4.083, 3.995, 4.084], "neighbours": {"Ga": {"Ge": {"number": 0.128, "distance_angstrom": 2.496}, "S": {"number": 1.622, "distance_angstrom": 2.325}, "Te": {"number": 2.247, "distance_angstrom": 2.651}}, "Ge": {"Ga": {"number": 0.023, "distance_angstrom": 2.496}, "Ge": {"number": 0.955, "distance_angstrom": 2.558}, "Si": {"number": 0.022, "distance_angstrom": 2.415}, "S": {"number": 0.547, "distance_angstrom": 2.355}, "Te": {"number": 2.049, "distance_angstrom": 2.729}}, "Si": {"Ge": {"number": 0.062, "distance_angstrom": 2.415}, "Si": {"number": 0.05, "distance_angstrom": 2.52}, "S": {"number": 3.558, "distance_angstrom": 2.139}, "Te": {"number": 0.364, "distance_angstrom": 2.545}}, "S": {"Ga": {"number": 0.29, "distance_angstrom": 2.325}, "Ge": {"number": 0.548, "distance_angstrom": 2.355}, "Si": {"number": 1.273, "distance_angstrom": 2.139}}, "Te": {"Ga": {"number": 0.386, "distance_angstrom": 2.651}, "Ge": {"number": 1.973, "distance_angstrom": 2.729}, "Si": {"number": 0.125, "distance_angstrom": 2.545}, "Te": {"number": 0.03, "distance_angstrom": 2.927}}}, "small_cells": {"asked": 6, "relaxed": 6, "with_hse06": 6, "whose_relaxation_ended_early": 0, "with_crystalline_order": 0}, "run_times": ["a learned potential's quench at 0.5 K/ps in LAMMPS, 4 melts to a run, 4 runs (399 to 401 atoms): 7,504 to 7,634 s each on 4 vCPUs (AMD EPYC).", "a learned potential's quench of 6 small cells in LAMMPS (79 atoms): 294 s on 4 vCPUs (AMD EPYC).", "r²SCAN-D3 relaxation, 6 runs (79 to 82 atoms): 96 to 404 s each on 16 vCPUs (AMD EPYC, Intel Xeon).", "r²SCAN-D3 single point, 6 runs (79 to 82 atoms): 10 to 14 s each on 16 vCPUs (AMD EPYC).", "HSE06 single point, 6 runs (79 to 82 atoms): 30 to 36 s each on 16 vCPUs (AMD EPYC)."]}